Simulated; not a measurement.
{"formula": "LiAgF4", "space_group": "C2/m", "property": "spin–orbit splittings at the band edges", "method": {"name": "r²SCAN with spin–orbit coupling", "program": "dft", "known_error": "In our tests on 11 semiconductors with no atom heavier than tellurium, r²SCAN's split-off energies were typically 5% under the measured ones (in Carrier and Wei, arXiv:cond-mat/0403409), while its gaps are usually too narrow, and its spin splittings have had only one test against measurement (Sakano et al., arXiv:1205.3005)."}, "notes": ["The bands, and so the gap, were made self-consistent with spin–orbit coupling, with no atom moved.", "The crystal has an inversion, which with time reversal keeps every level twofold, so no band's spins are split.", "Coordinates of k are in the reciprocal axes of the conventional cell.", "The remaining notes are on the crystal's structure and ground state.", "In our tests on oxides and fluorides of Cu or Ag that is beyond divalent, the gap in r²SCAN was typically 45 to 65% narrower than HSE06's, which may itself be too wide."], "caution": "The crystal's structure or ground state is in some doubt; see the notes after the results.", "values": {"r²SCAN_gap_without_the_coupling_eV": 1.32, "r²SCAN_gap_with_the_coupling_eV": 1.32, "valence_top_at": "zone-boundary point k = (0.5, 0.5, 0)", "conduction_bottom_at": "zone-boundary point k = (0, 0, 0.5)", "valence_spin_splitting_meV": 0, "valence_spin_splitting_coefficient_α_eV_Å": 0, "conduction_spin_splitting_meV": 0, "conduction_spin_splitting_coefficient_α_eV_Å": 0}, "structure": {"cell": {"a": 6.662, "b": 6.342, "c": 3.511, "beta": 98.22}, "sites": [["Li", "2a", 0, 0, 0], ["Ag", "2d", 0, 0.5, 0.5], ["F", "4h", 0, 0.196, 0.5], ["F", "4i", 0.2916, 0, 0.058]], "relaxed_in": "r²SCAN", "starting_structure": "a calculated one from the Materials Project"}, "ground_state": {"method": "r²SCAN", "program": "dft", "energy_above_hull_meV_per_atom": 10, "magnetic_order": "none"}, "notes_on_the_results": {"notes": ["Without the coupling, neither edge is a threefold level that lies clear of the other bands, so no split-off energy is given.", "The remaining notes are on the crystal's structure and ground state.", "The crystal lies 10 meV per atom above another structure of this formula, one built by analogy with a form of LiAuF₄, in space group C2/c."]}, "run_times": {"this_property": ["r²SCAN+SOC single point with band energies (6 atoms, 144 k-points, with a search for the band edges over many further k-points): 6 s on 16 vCPUs (Intel Xeon)."]}}